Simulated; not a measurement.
{"formula": "MgBe2S3", "space_group": "Cc", "property": "point defect", "of": {"defect": "Be on Mg's site"}, "method": {"name": "r²SCAN supercell at one k-point, searched from several starting structures in PBEsol, corrected for its size, and set against HSE06's band edges", "program": "VASP 6.6.1, with our DFT code for the band edges and the permittivity, and pydefect 0.10.1 for the correction", "known_error": "This sort of defect wasn't checked systematically, but donors' levels deeper than 0.1 eV were 0.4 eV from measured ones on average, and anion vacancies' 0.6 eV, and localised holes were up to 0.8 eV too deep; formation energies were 0.5 eV off for Schottky and Frenkel pairs, nearly all in halides, and a like calculation of neutral oxygen vacancies was 0.8 eV off."}, "notes": ["Charges from +2 to −2 were calculated, in a supercell of 48 atoms whose images lie 9.5 Å apart. There, at one mean-value k-point, away from Γ, VASP relaxed 18 defect structures with PBEsol, and then, with r²SCAN, the best at each charge that the defect held. A relaxation stops, often at its first step in the second functional, once it is predicted to gain under 4 meV more in the first or 8 meV in the second, and that gain is counted. One that runs out of steps may have up to 50 meV left. The size correction (after Kumagai and Oba) uses a static permittivity of 7.2 to 7.5 by axis.", "An electron that might trap itself beside it wasn't sought. Only the nearest neighbours are listed, so longer bonds may be left out. HSE06 often makes so wide a gap too narrow, by a few tenths of an eV or, in the widest, by over 2 eV, so levels may lie further from one edge or both than is given, and one just inside the true gap may be missed. The edges' error also passes into the formation energies of charged states, and of those with a shallow or localised carrier.", "The remaining notes are on the crystal's structure and ground state.", "The gap in r²SCAN is typically 20 to 30% too narrow, by our tests."], "caution": "Some of these results are doubtful; see the notes after them.", "structure": {"cell": {"a": 6.264, "b": 10.977, "c": 6.203, "beta": 108.31}, "sites": [["Mg", "4a", 0, 0.0883, 0], ["Be", "4a", 0.0028, 0.4168, 0.994], ["Be", "4a", 0.4956, 0.243, 0.9931], ["S", "4a", 0.3538, 0.3978, 0.0944], ["S", "4a", 0.3583, 0.2302, 0.627], ["S", "4a", 0.4072, 0.0803, 0.1303]], "relaxed_in": "r²SCAN", "starting_structure": "a calculated one from the Alexandria database"}, "values": {"host_band_gap_eV": 4.12, "stable_charges": [1, 0], "transition_levels": [{"charges": "+1/0", "above_valence_band_eV": 0.15, "below_conduction_band_eV": 3.96, "kind": "hole localised at the defect"}], "formation_energy_with_fermi_level_at_valence_band_top_eV": {"+2": 0.14, "+1": -0.14, "0": 0.01, "-2": 9.16}, "formation_energy_with_fermi_level_in_mid_gap_eV": 0.01, "growth_for_these_energies": {"favours_the_defect": "most", "chemical_potentials_from_elements_at_0_K_eV": {"Be": -2.44, "Mg": -3.35}, "in_equilibrium_with": ["the phases into which the crystal would decompose, in its place", "solid BeS from the Materials Project", "solid MgS from the Materials Project"]}, "unpaired_electrons": {"+1": 1, "0": 0}, "capture_of_a_carrier": {"charge_before": 1, "captures": "electron", "zero_phonon_line_eV": 3.96, "relaxation_energy_eV": 1.09, "mean_phonon_energy_meV": 38, "huang_rhys_factor": 28.9, "classical_barrier_to_nonradiative_capture_eV": 1.91, "emission_peak_if_radiative_eV": 2.88, "emission_width_at_300_K_eV": 0.6}}, "ground_state": {"method": "r²SCAN", "program": "our DFT code", "energy_above_hull_meV_per_atom": 66, "magnetic_order": "none"}, "notes_on_the_results": {"notes": ["Aligned by the mean electrostatic potential, HSE06's valence-band top lies 0.44 eV below r²SCAN's, and its conduction-band bottom 0.06 eV above r²SCAN's, whose gap is 3.61 eV with the supercell's settings. Unless it is said below, a deep level stays put while those edges move, so its depth changes by that edge's shift.", "At the level (+1/0) the hole is localised on a single S (one with 4 Be neighbours). Its energy is taken from the orbital that it empties, in the distorted cell with that orbital filled, since r²SCAN would spread it out, and moves with the valence-band top from r²SCAN to HSE06. No negative state was found to be stable in the gap (though the crossing (0/−2) lies only 0.45 eV inside the conduction band).", "At a charge of 0, it has 4 S at 2.11 to 2.19 Å, where Mg had 4 S at 2.40 to 2.43 Å. At a charge of +1 the defect has the localised hole. 58% of its orbital is on one S, with 16% on another S nearby. The first S's 4 bonds to Be, of 2.18 to 2.21 Å, change by between −0.02 and +0.88 Å. The S moves 0.44 Å relative to those neighbours.", "At a charge of +2 it or the atoms near it can rearrange, but the best such structure that was found misses being stable by 0.28 eV where it comes nearest: it has 4 S at 2.09 to 2.39 Å, where Mg had 4 S at 2.40 to 2.43 Å, and lies 0.3 Å off the site, and one S atom has moved 1.1 Å off its site, and two S have formed a bond of 2.13 Å.", "These energies put the crystal 66 meV per atom above its competing phases of other formulas, so it is taken as level with them, which narrows the chemical potentials' range or fixes them.", "At a charge of +1 the defect can capture an electron from the conduction-band bottom, which frees 3.96 eV. The atoms then move, by 2.8 amu^½ Å in mass-weighted distance, and give 1.09 eV to phonons, so the emission peaks at 2.88 eV. Of that relaxation, 0.17 eV is the correction for the cell's size, mostly for the ions' polarisation beyond it. The motion and its forces are only those within the cell. By the forces that set off that motion, the phonons' mean energy is 38 meV, and so the Huang–Rhys factor is 29. That makes the band 0.48 eV wide at half its height in the cold, and 0.60 eV at 300 K. The two states' parabolas cross 1.9 eV up, which is the classical barrier to capture without light. Any error in HSE06's gap passes into these energies. Stiff modes rule the phonons' mean energy, so the Huang–Rhys factor is a lower bound. In our tests in GaN, this method's emission peaks were 0.15 to 0.9 eV too low.", "With the Fermi level less than 0.14 eV above the valence-band top its energy is below zero, so it would form until it had pushed the Fermi level back. No growth is in equilibrium with so unstable a crystal. Its own atoms' chemical potentials are on average 0.07 eV higher than those that are used, and one element's may be many times that, which would shift the formation energies, but not the levels."]}, "run_times": {"this_property": ["Our DFT code, r²SCAN single point (12 atoms, 60 k-points): 6 s on 4 vCPUs (AMD EPYC).", "Our DFT code, HSE06 single point with band energies (12 atoms, 3×3×3 k-mesh, bands at 2 k-points): 29 s on 16 vCPUs (AMD EPYC).", "Our DFT code, r²SCAN single point with band energies (12 atoms, 108 k-points, bands at 4 k-points): 7 s on 16 vCPUs (Intel Xeon).", "Our DFT code, r²SCAN DFPT Γ-point phonons, permittivity and Born charges with their ground state (12 atoms, 60 k-points, further k-points of its own for the field's response): 31 s on 16 vCPUs (Intel Xeon).", "pydefect, finite-size charge corrections, 19 runs: 2 s each on 4 vCPUs (Intel Xeon), summing to 38 s.", "Its runs, timed or not, include those on the perfect crystal, and any on an element, but not those behind its hull of competing phases."]}}